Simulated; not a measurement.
{"formula": "BaMg4AgZn2", "space_group": "R-3m", "property": "optical response and colour of a metal", "method": {"name": "r²SCAN", "program": "dft", "known_error": "In our tests on 21 metals, its reflectance near 633 nm missed the measured one by 4 percentage points in the median, but by 19 to 28 in copper, TiN and AuAl₂, and in an earlier test by 38 in VN."}, "notes": ["The spectrum is that of independent particles, without local fields or spin–orbit coupling. The free electrons' damping isn't calculated, but taken as 0.1 eV. The transitions between bands are smeared by 0.1 eV, and their lifetimes, which would smooth peaks and dips, are left out.", "A reflectance is a flat surface's at normal incidence, and the colour is that of its mirror reflection in daylight. They and ε are means over polarisations. The film is free-standing and has that mean ε, and the sunlight is AM1.5G. The sphere is far smaller than the wavelength, and a value for a range is a mean over photon energy. The dip is the lowest clear local minimum from 390 to 750 nm, and its place is only rough.", "The lowest plasmon is taken as the first energy at which ε₁ rises through zero with an ε₂ under 2, or under 5 if that zero is sharp. The strongest peak of energy loss can lie far higher. Over 8 eV ε₁ often grazes zero, so the plasmon can be many eV wide, and another zero could have counted. Its energy hasn't been tested against measurement."], "structure": {"cell": {"a": 4.671, "c": 30.838}, "sites": [["Ba", "3a", 0, 0, 0], ["Mg", "6c", 0, 0, 0.1367], ["Mg", "6c", 0, 0, 0.4134], ["Ag", "3b", 0, 0, 0.5], ["Zn", "6c", 0, 0, 0.2392]], "relaxed_in": "r²SCAN", "starting_structure": "a calculated one from the Alexandria database"}, "values": {"unscreened_plasma_energy_of_free_electrons_eV": 4.81, "least_unscreened_plasma_energy_over_polarisations_eV": 2.41, "polarisation_of_plasmon_and_onset": "across c", "lowest_plasmon_eV": 9.48, "interband_onset_eV": null, "reflectance_percent": {"450 nm": 71, "550 nm": 73, "633 nm": 69, "650 nm": 67}, "permittivity_at_633_nm": {"ε1": -12, "ε2": 25}, "dip_in_reflectance": {"wavelength_nm": 690, "reflectance_percent": 65}, "interband_ε2": {"0.5 eV": 69, "0.75 eV": 57, "1 eV": 38, "1.25 eV": 30, "1.5 eV": 26, "2 eV": 24, "3 eV": 7.6, "5 eV": 1.8}, "plasmonic_quality_−ε1/ε2_at_633_nm": 0.5, "colour_CIELAB": {"L*": 88, "a*": -2, "b*": 1, "C*": 2}, "sunlight_absorbed_by_an_opaque_piece_percent": 28, "daylight_through_a_10_nm_film_percent": 21, "width_of_hyperbolic_range_eV": 0.0, "absorption_of_a_small_sphere_in_water_um2_per_um3": {"400 to 700 nm": 15, "700 to 1350 nm": 4.1}, "mean_interband_ε2_from_800_to_2500_nm": 42}, "ground_state": {"method": "r²SCAN", "program": "dft", "energy_above_hull_meV_per_atom": 93, "magnetic_order": "none"}, "notes_on_the_results": {"notes": ["The free electrons' plasma energy is 4.81 eV (5.6 across c and 2.4 along c). The plasmon is given for light polarised across c, where the crystal conducts best. With the transitions between bands, the lowest plasmon lies at 9.48 eV, where that polarisation's ε₁ rises through zero and ε₂, with the free electrons' part, is 0.47.", "For light polarised across c, the ε₂ of the transitions between bands is already over 1 at 0.3 eV, the lowest energy that is looked at, so no onset is given. A clear window, in which it stays under 1 just above the plasmon, is looked for only where the plasmon lies under 5 eV.", "At 633 nm, depending on the polarisation, it reflects 71% across c and 63% along c, a contrast of 8 points.", "The absorption of a small sphere of it in water has no strong, clear peak between 0.5 and 5 eV, but rises to 272 μm² per μm³ by 5 eV. The sphere's plasmon needs ε₁ near −3.5 and a small ε₂.", "From 0.3 eV, the lowest energy that is looked at, to 1.15 eV, ε₁ is negative for one polarisation and positive for another. But to count as hyperbolic it has to be larger in size than ε₂ in both, and no such range is 0.05 eV wide. Within that stretch it comes nearest at 0.50 eV, where ε is −106 + 110i across c and 38 + 39i along c."]}, "run_times": {"this_property": ["r²SCAN single point with independent-particle optics (8 atoms, 392 k-points, 108 bands, k·p interpolation between the k-points): 67 s on 4 vCPUs (AMD EPYC)."]}}